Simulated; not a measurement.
{"defect": "interstitial O", "place": "0.8 Å into the Si₀.₅Ge₀.₅ from interface 2, strained Si₀.₅Ge₀.₅(001) under SiO₂", "stack": "SiO₂ on strained Si₀.₅Ge₀.₅(001)", "series": ["interstitial O in a stack of SiO₂ on strained Si₀.₅Ge₀.₅(001), by its depth at interface 2, strained Si₀.₅Ge₀.₅(001) under SiO₂"], "model": "The clean cell has 208 atoms and is 10.9 × 10.9 Å in the plane. It repeats 18 Å of Si₀.₅Ge₀.₅ and 12 Å of amorphous SiO₂, with no vacuum. In the plane the Si₀.₅Ge₀.₅ has r²SCAN's lattice constant of Si (a = 5.444 Å). The alloy is ordered, but its atoms that bond to the film's anions are all Si, and so are those that bear H. Its band edges are those of a 16-atom cell, which in r²SCAN lay within 0.06 eV (about 10% of the gap) of the mean of six random 64-atom ones. The film is one small, fully bonded network of about 2.2 g/cm³, which stands in for the glass. The channel's atoms with one, two and three bonds to O number 2, 5 and 2 at interface 1, and 2, 5 and 0 at interface 2. The cell has the bonds of a model of SiO₂ on Si(001). That is one of 48 networks that were annealed by switching bonds under a model of springs, with six H atoms on chosen sorts of site. The learned potential PET-MAD relaxed the lowest, and r²SCAN chose among eight for a low energy, a clean gap, a small field in the channel and a usual density. The cell was aged until 47 anneals and pushes with PET-MAD proposed nothing that r²SCAN put 0.01 eV lower. r²SCAN then relaxed its atoms and its period. A real interface has many local structures, and this is only one. The disorder of so small a cell leaves a built-in field of about 0.5 V/nm in the film, in HSE06, which shifts its levels with depth.", "method": "Plane-wave PAW DFT in our DFT code, with waves that fade out about a cutoff of 510 eV and end at 561, the one k-point (¼, ¼, ¼) and 0.01 eV of Gaussian smearing. The meta-GGA r²SCAN and the screened hybrid HSE06 each relaxed all the atoms, at a fixed lattice. The learned potential PET-MAD, which knows no charge, relaxed 78 starts near this site and proposed 17 forms. Rough neutral single points, and then the relaxed states' orbitals, suggested which charges could be stable with the Fermi level between about -1.6 and 2.5 eV on HSE06's scale below. No charge past ±4 was tried, nor past ±2 in a cell that differs from the clean one only by an O atom or an added H. r²SCAN relaxed the likeliest forms, and some that were built by rule, with the charge +1, 0, −1 or −2. In each charge that it held, it also relaxed any new form among the lowest two that another learned potential found from those forms and 32 or more distortions. That search had two rounds, whose starts and forms are counted together, repeats included. The second had more and other distortions, and handed up to twice as many forms to r²SCAN. HSE06 relaxed the lowest of them and further starts, with the charge +1, 0, −1 or −2. Each charge's lowest state was then solved again, in every functional, with a free spin and a search for lower electronic states. A charge counts only if it stays at the defect. Its periodic images are removed by this study's own solution of Komsa and Pasquarello's model, with a Gaussian charge and a fitted dipole between layers of calculated permittivity, lined up at the far atoms. As a check, HSE06 relaxed each state again in a cell of twice the area, without that search. A layer's band edges are calculated apart, in the same functional on a k-mesh, and lined up by the potential at its inner atoms. They are the bulk material's, and lack a thin layer's confinement, though a monolayer's are those of the lone sheet. A crystal's have r²SCAN's shift from spin–orbit coupling, which nothing else has, and a glass's lie in the tails of its bands. No energy has vibrations or temperature.", "known_errors": "Against 10 measured levels of dangling bonds at Si and SiC under SiO₂, HSE06 was 0.58 eV off on average (28% of the gap). That failed our check, as it did no better between like cases than predicting no change. On Si its +1/0 levels were on average 0.31 eV too low (28%), and its 0/−1 levels 0.13 eV too high (12%). On SiC those of a C adatom over a second-layer C, which may not be the measured centre, were 2.01 eV too high (62%). Against 46 measured levels of main-group defects in bulk crystals, placed in the middle of such stacks' channels, HSE06 gave a value for 43, and was 0.13 eV off on average (7% of the gap). That missed our marks, but beat predicting no change between like cases. Against 24 measured levels of transition metals placed likewise, HSE06 was 0.18 eV off on average (13% of the gap). That passed our check. Against 9 measured levels in insulators, which are less surely assigned, HSE06 gave a value for 7, and was 0.54 eV off on average (8% of the insulator's calculated gap), mostly too low. That missed our marks, but beat predicting no change between like cases. Against 36 measured valence offsets at insulators, HSE06 was 0.73 eV off on average (36% of their size), mostly too low. That missed our marks, but beat predicting no change between like cases. HSE06's isotropic hyperfine couplings were a median of 22% from 9 measured ones. That missed our marks, but beat predicting no change between like cases. This stack's HSE06 barrier for electrons from Si₀.₅Ge₀.₅ into amorphous SiO₂, as a mean over its interfaces, is 0.70 eV (23%) under one laboratory's measurement. A 4×4 k-mesh moved r²SCAN's formation energies of seven defects by up to 0.03 eV (about 1%) in a stack on Si that is 12 Å wide, and a Si vacancy's by 0.18 eV (about 5%) in one of 11 Å. The search for forms had one round unless the method says two, and it can miss a lower one, above all in a glass. After one round, a harder search put some charge over 0.1 eV lower in r²SCAN in 18 of 70 random defects, by 0.55 eV on average (19% of those formation energies) and up to 1.3. After two, a third round did so in 8 of 50 others, by 0.47 eV on average (23% of those formation energies) and up to 1.0. A state with fewer than two unpaired electrons had our DFT code's light search for lower electronic states, and its standard one lowered none of 180 such states. In 139 defects, VASP's r²SCAN levels on the same structures differed by 0.02 eV on average (0.8% of the first layer's HSE06 gap).", "notes": ["In HSE06's charge −1 and −2 the defect's rebonding has left Ge11 short of a bond, about 5 Å away and 1.9 Å into the Si₀.₅Ge₀.₅ from interface 2, strained Si₀.₅Ge₀.₅(001) under SiO₂. In HSE06's charge −1 the defect's rebonding has left Ge13 short of a bond, about 4 Å away and 1.9 Å into the Si₀.₅Ge₀.₅ from interface 2, strained Si₀.₅Ge₀.₅(001) under SiO₂. A carrier on such an atom counts as staying at the defect, but the place given and the model of the images don't follow it there. ", "A cell of twice the area moves HSE06's energy of charge 0 by +0.16 eV, so the values aren't converged to better than that.", "In charge −1 it lies 0.7 Å into the amorphous SiO₂ from interface 2, strained Si₀.₅Ge₀.₅(001) under SiO₂.", "In charge −2 it lies 0.6 Å into the amorphous SiO₂ from interface 2, strained Si₀.₅Ge₀.₅(001) under SiO₂.", "At a level outside the gap of Si₀.₅Ge₀.₅, one of the two charges would in time give its carrier to those bands. It stays at the defect here, since this thin cell's gap is wider or its own atoms hold it."], "conventions": "Edges, levels and orbitals count from each functional's own valence edge of Si₀.₅Ge₀.₅, where that layer comes nearest to the defect. A formation energy has the Fermi level there, and exchanges atoms with O₂ molecules. Atoms keep their numbers in the clean stack. The near atoms' places count from the defect's centre, with z across the layers. Each is at its periodic image nearest that, so a bond may cross the cell's edge. An IAO charge is an atom's charge in our DFT code's intrinsic atomic orbitals. A distortion includes any shift of whole layers against each other, which so small a cell can exaggerate.", "band_edges_eV": {"HSE06": {"Si₀.₅Ge₀.₅": {"valence": 0.0, "conduction": 0.74}, "amorphous SiO₂": {"valence": -4.68, "conduction": 2.8}}, "HISS": {"Si₀.₅Ge₀.₅": {"valence": 0.0, "conduction": 0.98}, "amorphous SiO₂": {"valence": -5.21, "conduction": 3.33}}, "TASK": {"Si₀.₅Ge₀.₅": {"valence": 0.0, "conduction": 0.72}, "amorphous SiO₂": {"valence": -4.43, "conduction": 4.07}}, "r²SCAN": {"Si₀.₅Ge₀.₅": {"valence": 0.0, "conduction": 0.42}, "amorphous SiO₂": {"valence": -4.05, "conduction": 2.32}}, "G₀W₀ from HSE06, in the bulk crystal, on HSE06's scale, with no like correction to the defect's levels": {"known_error": "G₀W₀'s edges aren't shown to be better than the hybrids'. It has no vertex terms or vibrations, its gap of Si is 1.41 eV, or 26% over the 1.12 measured at room temperature, and a start from r²SCAN made seven crystals' gaps 6 to 15% narrower.", "Si₀.₅Ge₀.₅": {"valence": -0.55, "conduction": 0.43}}}, "lowest held charges as the Fermi level rises through the gap of Si₀.₅Ge₀.₅": {"HSE06": ["0"], "HISS": ["0"], "TASK": ["0"], "r²SCAN": ["0"]}, "charge_transition_levels": [{"charges": "0/−1", "eV": {"HSE06": 2.55, "HISS": 3.04, "TASK": 2.52, "r²SCAN": 2.17}, "against Si₀.₅Ge₀.₅": {"over the conduction edge": ["HSE06", "HISS", "TASK", "r²SCAN"]}, "in_HSE06": {"both_charges_can_be_the_lowest": false, "mass_weighted_distortion_angstrom_root_u": 11.7, "note": "The two charges differ in their bonds, so the distortion and any relaxation energy include that rebonding, which may have a barrier.", "from the edges of Si₀.₅Ge₀.₅, eV": {"over_valence": 2.55, "under_conduction": -1.81}, "from the edges of amorphous SiO₂, eV": {"over_valence": 7.22, "under_conduction": 0.25}, "at the fixed atoms of charge −1": {"vertical_level_eV": 0.29, "relaxation_energy_eV": 2.26}, "eV in a cell of twice the area": 2.54}}, {"charges": "0/−2", "eV": {"HSE06": 1.69, "HISS": 2.06, "TASK": 1.63, "r²SCAN": 1.4}, "against Si₀.₅Ge₀.₅": {"over the conduction edge": ["HSE06", "HISS", "TASK", "r²SCAN"]}, "in_HSE06": {"both_charges_can_be_the_lowest": true, "mass_weighted_distortion_angstrom_root_u": 11.5, "note": "The two charges differ in their bonds, so the distortion and any relaxation energy include that rebonding, which may have a barrier.", "from the edges of Si₀.₅Ge₀.₅, eV": {"over_valence": 1.69, "under_conduction": -0.96}, "from the edges of amorphous SiO₂, eV": {"over_valence": 6.37, "under_conduction": 1.1}, "eV in a cell of twice the area": 1.62}}, {"charges": "−1/−2", "eV": {"HSE06": 0.84, "HISS": 1.07, "TASK": 0.74, "r²SCAN": 0.62}, "against Si₀.₅Ge₀.₅": {"over the conduction edge": ["HSE06", "HISS", "TASK", "r²SCAN"]}, "in_HSE06": {"both_charges_can_be_the_lowest": false, "from the edges of Si₀.₅Ge₀.₅, eV": {"over_valence": 0.84, "under_conduction": -0.1}, "from the edges of amorphous SiO₂, eV": {"over_valence": 5.52, "under_conduction": 1.96}, "at the fixed atoms of charge −1": {"relaxation_energy_eV": 0.09}, "eV in a cell of twice the area": 0.69}}], "U = E(q+1) + E(q−1) − 2E(q), in eV, by q": {"−1": {"HSE06": -1.71, "HISS": -1.97, "TASK": -1.78, "r²SCAN": -1.55}}, "charge_states": [{"charge": "0", "formation_energy_eV": {"HSE06": -4.08, "HISS": -4.38, "r²SCAN": -4.28}, "in_HSE06": {"net_spin_moment_mu_B": 0, "atoms": [{"atom": "O209", "bonds_angstrom": {"Si3": 1.613, "Si12": 1.64}, "bond_angles_degrees": [143.0], "iao_charge": -0.91}, {"atom": "Si3", "bonds_angstrom": {"O209": 1.613, "O205": 1.637, "O160": 1.64, "Ge11": 2.357}, "bond_angles_degrees": [102.6, 109.3, 109.4, 109.7, 110.3, 115.3], "iao_charge": 1.48, "iao_charge_in_the_clean_stack": 1.09}, {"atom": "Si12", "bonds_angstrom": {"O209": 1.64, "Si2": 2.344, "Si17": 2.345, "Ge20": 2.407}, "bond_angles_degrees": [99.6, 106.1, 107.6, 109.4, 113.6, 120.5], "iao_charge": 0.51, "iao_charge_in_the_clean_stack": -0.15}], "new_bonds_angstrom": {"Si3–O209": 1.61, "Si12–O209": 1.64}, "broken_bonds_angstrom": {"Si3–Si12": 3.09}, "largest_move_of_a_host_atom_angstrom": {"within 5 Å": 0.51, "beyond": 0.19}, "included_correction_for_periodic_images_eV": 0.0, "near_atoms_angstrom": {"O209": [0.0, 0.0, 0.0], "Si3": [-0.54, 1.42, -0.54], "Si12": [0.91, -0.7, 1.17], "O160": [-1.42, 1.0, -1.85], "O205": [0.73, 2.42, -0.83], "Si2": [2.46, -1.83, -0.17], "Si139": [-2.1, -0.36, -2.4], "O156": [-2.65, -1.33, -1.24], "Ge11": [-1.93, 2.4, 1.1], "Si17": [-0.48, -1.89, 2.64], "Ge20": [2.18, 0.87, 2.48], "O175": [3.16, -0.68, -1.13], "O207": [-1.0, -1.19, -3.24], "O187": [1.91, -2.97, -1.22], "H111": [-0.1, -3.74, -1.12], "Si4": [1.86, 3.48, -0.26], "Ge9": [-1.93, -3.21, 1.3]}}, "change of HSE06's formation energy in a cell of twice the area, eV": 0.16, "higher_forms_without_the_electronic_search": {"r²SCAN": [{"eV_higher": 0.05, "net_spin_moment_mu_B": 0, "new_bonds_angstrom": {"Si2–O209": 1.61, "Si12–O209": 1.65}, "broken_bonds_angstrom": {"Si2–Si12": 3.07}}, {"eV_higher": 1.03, "net_spin_moment_mu_B": 0, "new_bonds_angstrom": {"Si2–O209": 1.62, "Si3–O209": 1.63, "Si12–Ge13": 2.53}, "broken_bonds_angstrom": {"Si2–Ge13": 3.5, "Si3–Si12": 4.15}}, {"eV_higher": 1.92, "net_spin_moment_mu_B": 0, "new_bonds_angstrom": {"Si2–O209": 1.68, "Si3–O209": 1.65}, "broken_bonds_angstrom": {"Si2–Ge13": 2.9, "Si3–Ge11": 3.06}}]}}, {"charge": "−1", "formation_energy_eV": {"HSE06": -1.53, "HISS": -1.34, "r²SCAN": -2.11}, "in_HSE06": {"net_spin_moment_mu_B": 1, "atoms": [{"atom": "O209", "bonds_angstrom": {"Si3": 1.649, "Si2": 1.706}, "bond_angles_degrees": [117.1], "iao_charge": -0.94}, {"atom": "Ge11", "bonds_angstrom": {"Si19": 2.399, "Ge24": 2.434, "Si8": 2.435}, "bond_angles_degrees": [93.5, 102.8, 118.3], "iao_charge": -0.2, "iao_charge_in_the_clean_stack": -0.2}, {"atom": "Si2", "bonds_angstrom": {"O187": 1.662, "O175": 1.669, "O209": 1.706, "Si12": 2.416}, "bond_angles_degrees": [82.9, 94.3, 101.0, 105.4, 126.0, 128.2], "iao_charge": 1.27, "iao_charge_in_the_clean_stack": 1.07}, {"atom": "Ge13", "bonds_angstrom": {"Si21": 2.38, "Si5": 2.413, "Ge18": 2.452}, "bond_angles_degrees": [100.0, 105.9, 107.7], "iao_charge": -0.24, "iao_charge_in_the_clean_stack": -0.24}, {"atom": "Si3", "bonds_angstrom": {"O205": 1.649, "O209": 1.649, "O160": 1.658, "Si12": 2.39}, "bond_angles_degrees": [84.9, 100.3, 110.2, 110.8, 112.3, 131.3], "iao_charge": 1.39, "iao_charge_in_the_clean_stack": 1.09}], "new_bonds_angstrom": {"Si2–O209": 1.71, "Si3–O209": 1.65}, "broken_bonds_angstrom": {"Si2–Ge13": 2.73, "Si3–Ge11": 3.05}, "largest_move_of_a_host_atom_angstrom": {"within 5 Å": 0.8, "beyond": 0.15}, "hirshfeld_spins": {"Ge11": 0.26, "Ge13": 0.13, "Si12": 0.08, "Si8": 0.07}, "hyperfine_couplings_MHz": [{"atom": "Ge11", "isotope": "Ge-73", "isotropic": -100.1, "principal_values": [-129.8, -86.1, -84.5]}, {"atom": "Ge13", "isotope": "Ge-73", "isotropic": -46.1, "principal_values": [-62.2, -38.3, -37.8]}, {"atom": "Si3", "isotope": "Si-29", "isotropic": -34.7, "principal_values": [-44.2, -30.8, -29.1]}, {"atom": "Si2", "isotope": "Si-29", "isotropic": -27.5, "principal_values": [-37.6, -23.6, -21.3]}], "localised_orbitals": [{"eV": 0.37, "spin": "up", "filling": 1.0, "share_on_the_near_atoms": 0.67, "largest_shares": {"Ge11": 0.17, "Ge13": 0.13, "Si12": 0.07, "Si8": 0.05}}, {"eV": 1.05, "spin": "down", "filling": 0.0, "share_on_the_near_atoms": 0.69, "largest_shares": {"Ge11": 0.21, "Ge13": 0.11, "Si12": 0.07, "Si8": 0.06}}], "included_correction_for_periodic_images_eV": 0.04, "near_atoms_angstrom": {"Si3": [0.13, 0.74, -0.72], "Si12": [0.76, -0.44, 1.26], "O209": [1.02, -0.4, -1.51], "O160": [-1.26, 0.7, -1.62], "O205": [0.88, 2.21, -0.79], "Si2": [2.05, -1.38, -0.56], "Ge11": [-1.84, 2.21, 1.09], "Si139": [-2.04, -0.51, -2.34], "Si17": [-0.54, -1.84, 2.62], "O156": [-2.68, -1.52, -1.27], "Ge20": [2.2, 0.93, 2.56], "O187": [1.85, -2.85, -1.3], "O207": [-1.04, -1.36, -3.28], "O175": [3.45, -0.74, -1.2], "Si4": [1.89, 3.38, -0.24], "H111": [-0.02, -3.81, -1.08], "Ge9": [-1.92, -3.25, 1.3], "Ge24": [-3.24, 0.91, 2.6], "Si19": [-0.58, 3.59, 2.58], "Ge13": [3.51, -2.99, 1.09], "Si8": [-3.75, 3.19, -0.07], "Ge18": [2.18, -4.5, 2.47], "Si21": [4.91, -1.79, 2.6], "Si5": [5.18, -4.32, -0.05]}}, "change of HSE06's formation energy in a cell of twice the area, eV": 0.15}, {"charge": "−2", "formation_energy_eV": {"HSE06": -0.69, "HISS": -0.27, "r²SCAN": -1.49}, "in_HSE06": {"net_spin_moment_mu_B": 0, "atoms": [{"atom": "O209", "bonds_angstrom": {"Si3": 1.676, "Si2": 1.712}, "bond_angles_degrees": [117.9], "iao_charge": -0.95}, {"atom": "Si3", "bonds_angstrom": {"O205": 1.663, "O160": 1.675, "O209": 1.676, "Si12": 2.364}, "bond_angles_degrees": [82.5, 97.1, 105.8, 112.3, 112.4, 133.5], "iao_charge": 1.34, "iao_charge_in_the_clean_stack": 1.09}, {"atom": "Ge11", "bonds_angstrom": {"Si19": 2.413, "Si8": 2.429, "Ge24": 2.46}, "bond_angles_degrees": [90.3, 97.9, 114.3], "iao_charge": -0.28, "iao_charge_in_the_clean_stack": -0.2}], "new_bonds_angstrom": {"Si2–O209": 1.71, "Si3–O209": 1.68}, "broken_bonds_angstrom": {"Si3–Ge11": 2.82}, "largest_move_of_a_host_atom_angstrom": {"within 5 Å": 0.71, "beyond": 0.13}, "included_correction_for_periodic_images_eV": 0.09, "near_atoms_angstrom": {"Si3": [0.08, 0.77, -0.64], "Si12": [0.76, -0.47, 1.25], "O209": [0.99, -0.38, -1.45], "O160": [-1.27, 0.71, -1.64], "Si2": [2.03, -1.38, -0.53], "O205": [0.91, 2.2, -0.79], "Ge11": [-1.76, 2.18, 0.96], "Si139": [-2.04, -0.52, -2.34], "Si17": [-0.53, -1.84, 2.64], "O156": [-2.67, -1.54, -1.27], "Ge20": [2.19, 0.91, 2.56], "O187": [1.82, -2.84, -1.31], "O175": [3.43, -0.74, -1.19], "O207": [-1.05, -1.36, -3.3], "Si4": [1.89, 3.38, -0.22], "H111": [0.0, -3.8, -1.04], "Ge9": [-1.92, -3.25, 1.32], "Ge24": [-3.18, 0.94, 2.55], "Si19": [-0.62, 3.57, 2.57], "Si8": [-3.73, 3.2, -0.02]}}, "change of HSE06's formation energy in a cell of twice the area, eV": 0.0}], "to_add_to_HSE06's_formation_energies_eV": {"with O from amorphous SiO₂ that is in equilibrium with the element Si": 4.29}, "charges_tried_and_not_held": {"HSE06": {"+1": "a hole lay in the stack's own filled states, wholly or in part"}, "r²SCAN": {"+1": "a hole lay in the stack's own filled states, wholly or in part"}}, "agreement_of_the_functionals": {"formation_energies_of_one_sign": "3 of 3"}, "run_times": ["r²SCAN relaxation in our DFT code (208 atoms): 57 s on 16 vCPUs (AMD EPYC).", "search of the defect's forms with the learned potential PET-MAD, 2 runs (209 atoms): 317 to 459 s each on 16 vCPUs (AMD EPYC).", "r²SCAN single point with a search for lower states in our DFT code (208 atoms): 113 s on 16 vCPUs (AMD EPYC).", "r²SCAN rough single points on the proposed forms in our DFT code, 5 runs (209 atoms): 33 to 128 s each on 16 vCPUs (AMD EPYC 9755, Intel Xeon 6975P-C).", "r²SCAN relaxation in our DFT code, 14 runs (208 to 209 atoms): 11 to 22 s each on one H100.", "relaxations with a learned potential, and not DFT, 4 runs (209 atoms): 7 to 16 s each on one shared H100.", "r²SCAN single point with a search for lower states in our DFT code, 3 runs (209 atoms): 11 to 14 s each on one H100.", "HSE06 relaxation in our DFT code (208 atoms): 292 s on 16 vCPUs (AMD EPYC).", "HSE06 single point with a search for lower states in our DFT code (208 atoms): 31 s on one H200.", "HSE06 relaxation in our DFT code, 7 runs (209 to 417 atoms): 20 to 90 s each on one H100.", "HSE06 single point with a search for lower states in our DFT code, 5 runs (209 atoms): 34 to 43 s each on one H100.", "HISS single point with a search for lower states in our DFT code, 4 runs (208 to 209 atoms): 55 to 82 s each on one H100.", "TASK single point with a search for lower states in our DFT code, 3 runs (209 atoms): 13 to 14 s each on one H100.", "TASK single point with a search for lower states in our DFT code (208 atoms): 99 s on 16 vCPUs (AMD EPYC).", "HSE06 relaxation in our DFT code (416 atoms): 37 s on one H200."]}